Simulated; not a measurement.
{"series": "Exchange of hydroxide, oxide or water for HF, to give Ti(IV) with n × fluoride, at a net charge of +2", "what_changes": "the number of ligands, n", "about": "These values are gathered from the members' own records, and the series may have further members that aren't given here. A pair of members is compared in the methods that have both. The methods disagree on it if two put it in opposite orders, each by more than any stated margin, and it's otherwise too close to tell if one is within that margin. Signs are counted likewise. A percentage is null where the mean size is within the margin. Agreement between methods doesn't show that they're right.", "quantities": [{"quantity": "log₁₀ K of exchange, with 12 outer waters", "methods_and_checks": ["Single points in def2-TZVPD and SMD water, with any CCSD(T) in a local approximation (DLPNO) and near its basis limit, on B3LYP-D4's structures and vibrations of the lowest forms that a learned potential proposed, at 25 °C. Any CCSD(T) has ωB97M-V's outer waters. All methods share their arrangements, which scatter by about 6 kJ/mol a solute, so small differences between members may be chance. We found too few measured constants of this sort to check it. As a rough guide, this is the check of our binding constants. Against 553 binding constants that were measured, or follow from measured constants, ωB97M-V's values with 12 outer waters were 2.5 powers of ten off on average (50% of their mean size), with a mean error of +1.8.", "The local approximation can err more for a metal's oxo ions than for other species. On seven such reactions it was within 0.04 eV of canonical CCSD(T) for four, and off by 1.0, 2.2 and 2.3 powers of ten for the rest, the last being for HMnO₄'s pKa with no outer waters, which it puts at −2.0 against the canonical −4.3 (about 50% off)."], "members": [{"member": "n = 1", "note": "[TiO(H₂O)₅]²⁺ + HF ⇌ [TiF(OH)(H₂O)₄]²⁺ + H₂O. Its record lists a doubt.", "ωB97M-V": 6.0, "PBE0-D3(BJ)": 5.8, "r²SCAN-D4": 6.7}, {"member": "n = 2", "note": "[TiF(OH)(H₂O)₄]²⁺ + HF ⇌ [TiF₂(H₂O)₄]²⁺ + H₂O. Its record lists a doubt.", "ωB97M-V": 0.8, "PBE0-D3(BJ)": 0.2, "r²SCAN-D4": 0.7, "CCSD(T)": -0.4}]}, {"quantity": "log₁₀ K of exchange, with no outer waters", "methods_and_checks": ["Single points in def2-TZVPD and SMD water, with any CCSD(T) in a local approximation (DLPNO) and near its basis limit, on B3LYP-D4's structures and vibrations of the lowest forms that a learned potential proposed, at 25 °C. Each species' form was chosen by ωB97M-V, allowing for outer waters, and so needn't be its lowest without them, or in another method. We found too few measured constants of this sort to check it. As a rough guide, this is the check of our binding constants. Against 553 binding constants that were measured, or follow from measured constants, ωB97M-V's values with no outer waters were 9.3 powers of ten off on average (185% of their mean size), with a mean error of +9.3.", "The local approximation can err more for a metal's oxo ions than for other species. On seven such reactions it was within 0.04 eV of canonical CCSD(T) for four, and off by 1.0, 2.2 and 2.3 powers of ten for the rest, the last being for HMnO₄'s pKa with no outer waters, which it puts at −2.0 against the canonical −4.3 (about 50% off)."], "members": [{"member": "n = 1", "note": "[TiO(H₂O)₅]²⁺ + HF ⇌ [TiF(OH)(H₂O)₄]²⁺ + H₂O. Its record lists a doubt.", "ωB97M-V": 3.7, "PBE0-D3(BJ)": 4.3, "r²SCAN-D4": 6.2, "LC-ωPBE-D3(BJ)": 3.3}, {"member": "n = 2", "note": "[TiF(OH)(H₂O)₄]²⁺ + HF ⇌ [TiF₂(H₂O)₄]²⁺ + H₂O. Its record lists a doubt.", "ωB97M-V": 1.9, "PBE0-D3(BJ)": 1.7, "r²SCAN-D4": 2.7, "LC-ωPBE-D3(BJ)": 2.2, "CCSD(T)": 0.7}]}, {"quantity": "the product's shortest bond from the centre to that ligand, in Å", "methods_and_checks": ["B3LYP-D4 in C-PCM water, with no outer waters. Each species' form was chosen by ωB97M-V, allowing for outer waters, and so needn't be its lowest without them, or in another method."], "members": [{"member": "n = 1", "note": "In [TiF(OH)(H₂O)₄]²⁺.", "B3LYP-D4": 1.78}, {"member": "n = 2", "note": "In [TiF₂(H₂O)₄]²⁺.", "B3LYP-D4": 1.761}]}]}